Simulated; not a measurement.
{"formula": "Ti2CN", "space_group": "P4/mmm", "property": "relaxed structure and formation energy", "method": {"name": "r²SCAN", "program": "dft", "known_error": "On compounds other than oxides and halides in our tests, it missed measured formation enthalpies by 0.06 eV per atom and volumes by 1.6% on average. Its competing phases and elements may have used one too. Put on one zero, their energies agreed within 0.13 meV per atom in nine of ten, but about one magnetic run in fifty ended in another state."}, "notes": ["A learned potential took the relaxation's first steps, and DFT finished it. No distortion of lower symmetry was looked for, except any that an order of spins or orbitals brings, so the crystal may be unstable against one.", "The hull is built from a list of measured and predicted phases of these elements, in the same method. Most of those were relaxed by a learned potential and then loosely by DFT, which in a few left the potential's cell as it was.", "In our tests the cohesive energies of 22 transition metals missed by 0.4 eV per atom on average, and a compound carries its elements' errors in proportion.", "The states at the Fermi level are averaged over about 0.1 eV.", "A label such as Ti1 counts that element's sites, in the structure's order.", "The formation energy is relative to ω-Ti (lower in r²SCAN than its usual form), graphite and N₂ molecules."], "caution": "Some of these results are doubtful; see the notes after them.", "values": {"formation_energy_eV_per_atom": -1.5, "energy_above_hull_meV_per_atom": 6, "cohesive_energy_eV_per_atom": 6.94, "band_gap_eV": 0.0, "states_at_fermi_level_per_eV_per_atom": 0.31, "unenhanced_sommerfeld_coefficient_mJ_per_K2_per_mol_of_atoms": 0.74, "density_g_per_cm3": 5.17, "volume_Å3_per_atom": 9.78, "magnetic_order": "none", "dimensions_of_bonding": 3, "is_polar": false, "nearest_neighbours_Å": {"Ti–C": 2.14, "Ti–N": 2.14}, "neighbours": {"Ti1": "2 C at 2.14 Å, 4 N at 2.14 Å and 12 Ti at 3.02 Å [TiC₂N₄ octahedron]", "Ti2": "2 N at 2.14 Å, 4 C at 2.14 Å and 12 Ti at 3.02 Å [TiN₂C₄ octahedron]", "C": "6 Ti at 2.14 Å", "N": "6 Ti at 2.14 Å"}, "lowest_mixture_of_other_formulas": [{"formula": "Ti3CN2", "space_group": "Immm", "share_of_atoms": 0.5, "formation_energy_eV_per_atom": -1.657, "structure_is_from": "Alexandria"}, {"formula": "Ti3C2N", "space_group": "Immm", "share_of_atoms": 0.5, "formation_energy_eV_per_atom": -1.342, "structure_is_from": "Alexandria"}], "energy_above_that_mixture_meV_per_atom": -1}, "structure": {"cell": {"a": 3.025, "c": 4.275}, "sites": [["Ti", "1a", 0, 0, 0], ["Ti", "1d", 0.5, 0.5, 0.5], ["C", "1b", 0, 0, 0.5], ["N", "1c", 0.5, 0.5, 0]], "relaxed_in": "r²SCAN", "before_relaxation": {"source": "an ordered model of a disordered alloy, made by putting other elements into a structure from the Materials Project or the Crystallography Open Database and relaxing it with the learned potential PET-OMat", "space_group": "P4/mmm", "cell": {"a": 3.035, "c": 4.291}, "sites": [["Ti", "1a", 0, 0, 0], ["Ti", "1d", 0.5, 0.5, 0.5], ["C", "1b", 0, 0, 0.5], ["N", "1c", 0.5, 0.5, 0]]}}, "notes_on_the_results": {"notes": ["The crystal lies 6 meV per atom above another structure of this formula, one from our own calculations in space group I4_1/amd. That structure has a formation energy of −1.506 eV per atom and 9.8 Å³ per atom, and is listed with 8 atoms in its primitive cell. On its own mesh of k-points, that structure's gap is zero in r²SCAN.", "No lower state came from starting with parallel spins."]}, "run_times": {"relaxation_and_ground_state": ["The learned potential PET-MAD, first guess at the structure, which DFT may not use (4 atoms): 11 s on 4 vCPUs (Intel Xeon).", "r²SCAN single point, 4 runs (4 atoms): from 4 s (216 k-points, spin-polarised) to 7 s (768 k-points, spin-polarised, light settings) on 4 vCPUs, summing to 21 s.", "r²SCAN relaxation (4 atoms, 864 k-points, 6 steps): 6 s on 4 vCPUs (AMD EPYC 9R45).", "r²SCAN relaxation (4 atoms, 5,324 k-points, 5 steps): 5 s on 16 vCPUs (AMD EPYC).", "r²SCAN single point with band energies (4 atoms, 1,134 k-points, bands at 450 k-points): 5 s on 4 vCPUs (AMD EPYC 9R45).", "Together these used 4.2 vCPU-minutes."]}}